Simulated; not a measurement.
{"material": "amorphous Hf₅₀Y₃₁Zr₁₉ oxide", "family": "amorphous high-κ oxides", "design": {"base": "Hf", "second": "Zr", "second_percent": 19, "third": "Y", "third_percent": 31, "fourth": null, "fourth_percent": 0, "nitrogen": 0}, "nominal_atomic_percent": {"Hf": 17.57, "O": 64.85, "Y": 10.9, "Zr": 6.68}, "method": "One cell of this glass, which learned potentials quenched from the melt and DFT then relaxed. One cell's values scatter about the glass's. Springs kept the hot anions from pairing. So fast a quench leaves more disorder than a real glass has, and the composition may really crystallise or unmix. VASP then calculated the cells in r²SCAN+rVV10 at one k-point, without spin. A cell counts as relaxed if no force is over 0.15 eV/Å. A learned potential proposes how the ions follow a strain or a field, and directions in which it slides are pinned. That can leave one cell's modulus a fifth too high. The moduli are Voigt's averages, an upper bound. Neighbours are counted within 1.32 times the cation's usual distance to its three nearest anions, and their means are over the cations. The mean bond length averages each kind of bond's median. The formation energy is from the elements' crystals and molecules, whose runs had their own cutoff and k-meshes, with no correction. The electrons' responses are plain r²SCAN's. The spectrum is of independent electrons on a finer mesh, with the empty bands raised by HSE06's shift. Tauc's line is fitted where α is 30,000 to 200,000 per cm, and no gap is given where it ends well below the cells' lowest transitions. The index is at 633 nm, from ε∞ in a finite field, with that spectrum's dispersion.", "check_against_measurements": {"summary": "Against measurements on dense films and bulk glasses of oxides and oxynitrides, this method's mean error, and its root-mean-square error in a change, were: density 1% low and 5% (45 cases); Young's modulus 18% low and 21% (29 cases); index 1% high and 3% (34 cases); dielectric constant κ 3% low and 37% (76 cases); Tauc gap 13% low and 23% (31 cases, and 1 with no value). Over amorphous materials of all sorts, they were 1% high and 2% for 50 bond lengths, and 1% high and 13% for 53 coordination numbers. No formation energy or thermal conductivity was compared.", "properties": {"density": {"bar": "met", "least_change_taken_as_resolved": "12%"}, "Young's modulus": {"bar": "missed, with an error in a change of 21% (23% among films), against a bar of 11% and 64% for predicting no change", "least_change_taken_as_resolved": "26%"}, "refractive index": {"bar": "missed, with an error in a change of 4.1% among films, against a bar of 3.5% and 19% for predicting no change", "least_change_taken_as_resolved": "7%"}, "dielectric constant κ": {"bar": "missed, with an error in a change of 37% (45% among films), against a bar of 15% and 90% for predicting no change", "least_change_taken_as_resolved": "57%"}, "Tauc gap": {"bar": "missed, with an error in a change of 23%, against a bar of 9% and 39% for predicting no change", "least_change_taken_as_resolved": "26%"}, "mean bond length": {"bar": "missed, with an error in a change of 2.7% among films, against a bar of 2% and 22% for predicting no change", "least_change_taken_as_resolved": "4%"}, "mean coordination number": {"bar": "missed, with an error in a change of 13% (15% among films), against a bar of 10% and 69% for predicting no change", "least_change_taken_as_resolved": "17%"}}}, "atoms_in_the_cell": {"Hf": 18, "O": 66, "Y": 12, "Zr": 6}, "density_g_per_cm3": 7.307, "youngs_modulus_gpa": 134.426, "mean_coordination": 6.361, "mean_bond_length_angstrom": 2.167, "formation_energy_ev_per_atom": -3.785, "static_dielectric_constant": 19.898, "refractive_index": 2.055, "tauc_gap_ev": 5.565, "bulk_modulus_gpa": 127.288, "shear_modulus_gpa": 50.766, "electronic_dielectric_constant": 4.099, "hse06_gap_between_levels_at_gamma_ev": 5.124, "failures": [], "structure_from_the_learned_potential": {"cubic_cell_side_angstrom": 11.029, "positions_angstrom": {"Hf": [[0.708, 1.603, 5.698], [9.074, 0.817, 3.902], [0.529, 4.548, 11.017], [5.998, 2.673, 9.893], [0.435, 8.664, 3.285], [0.865, 3.553, 3.091], [4.953, 10.32, 8.743], [5.092, 9.046, 3.344], [5.243, 0.412, 0.902], [8.602, 2.585, 0.76], [1.134, 4.776, 6.011], [8.719, 5.408, 9.468], [3.235, 6.169, 3.165], [2.805, 9.526, 6.189], [3.538, 3.357, 1.035], [5.599, 7.218, 8.506], [10.131, 10.285, 7.192], [8.791, 4.331, 5.705]], "O": [[6.75, 1.848, 0.735], [1.521, 8.838, 10.37], [9.597, 9.811, 3.461], [1.853, 7.475, 2.361], [1.594, 8.661, 4.875], [7.637, 4.158, 1.777], [7.888, 3.457, 9.912], [1.425, 6.215, 7.351], [6.81, 8.362, 4.21], [10.324, 9.89, 9.232], [1.946, 4.64, 1.69], [4.282, 7.011, 10.064], [2.323, 3.804, 10.258], [7.74, 5.554, 4.185], [9.716, 5.578, 0.435], [2.135, 2.073, 2.086], [1.699, 5.341, 4.187], [4.142, 1.807, 10.725], [9.06, 1.027, 1.947], [3.073, 11.0, 8.195], [4.207, 8.681, 7.583], [2.228, 0.34, 5.558], [1.185, 6.295, 10.461], [1.964, 2.939, 4.77], [9.66, 7.156, 9.272], [10.017, 7.452, 2.436], [9.418, 1.287, 10.413], [10.406, 5.735, 5.649], [4.336, 10.055, 10.696], [5.097, 2.644, 8.058], [5.819, 0.078, 7.09], [6.59, 9.035, 8.788], [6.544, 4.436, 5.993], [10.708, 3.297, 6.323], [7.46, 0.104, 4.972], [4.559, 5.681, 7.583], [8.185, 2.755, 7.015], [3.93, 10.507, 2.277], [8.919, 9.192, 0.53], [10.193, 0.349, 5.547], [6.486, 10.018, 1.967], [11.001, 1.695, 3.676], [10.515, 4.094, 9.378], [4.523, 4.889, 2.123], [4.345, 10.091, 4.867], [5.097, 2.247, 5.143], [8.787, 5.348, 7.506], [7.424, 6.994, 1.818], [1.411, 0.927, 10.347], [5.033, 4.185, 10.742], [2.59, 3.733, 7.303], [1.001, 9.315, 7.329], [4.5, 4.952, 4.65], [4.766, 2.126, 2.305], [4.483, 7.639, 1.913], [1.001, 9.943, 1.909], [6.62, 7.265, 6.714], [4.326, 7.408, 4.425], [10.088, 4.367, 3.537], [10.698, 3.108, 1.237], [8.479, 0.197, 7.79], [9.191, 8.74, 6.47], [6.243, 0.528, 9.828], [0.471, 1.058, 7.745], [7.97, 2.577, 4.423], [6.898, 6.236, 9.741]], "Y": [[6.126, 3.552, 3.439], [10.425, 7.119, 7.257], [7.084, 9.402, 6.324], [5.698, 6.164, 0.627], [10.654, 7.832, 11.018], [2.757, 5.731, 9.022], [3.51, 1.095, 3.88], [2.923, 8.887, 0.931], [0.328, 0.913, 1.228], [8.238, 10.444, 9.9], [2.725, 2.111, 8.899], [9.705, 2.295, 8.454]], "Zr": [[8.936, 5.614, 2.427], [8.185, 8.832, 2.313], [4.566, 3.96, 6.501], [6.079, 6.393, 5.08], [1.31, 10.333, 9.175], [6.791, 1.591, 6.184]]}}, "structure_relaxed_by_dft": {"cubic_cell_side_angstrom": 11.016, "positions_angstrom": {"Hf": [[0.7, 1.616, 5.686], [9.051, 0.828, 3.906], [0.528, 4.541, 11.005], [5.983, 2.658, 9.871], [0.442, 8.652, 3.286], [0.858, 3.544, 3.072], [4.952, 10.299, 8.739], [5.089, 9.044, 3.361], [5.238, 0.406, 0.908], [8.584, 2.579, 0.753], [1.107, 4.784, 5.992], [8.719, 5.399, 9.466], [3.251, 6.164, 3.175], [2.82, 9.515, 6.193], [3.523, 3.346, 1.014], [5.603, 7.202, 8.501], [10.162, 10.284, 7.195], [8.764, 4.319, 5.698]], "O": [[6.732, 1.85, 0.733], [1.528, 8.803, 10.375], [9.611, 9.814, 3.477], [1.853, 7.46, 2.37], [1.593, 8.655, 4.88], [7.614, 4.174, 1.749], [7.877, 3.449, 9.894], [1.42, 6.208, 7.337], [6.815, 8.347, 4.207], [10.336, 9.894, 9.237], [1.93, 4.632, 1.677], [4.284, 7.001, 10.065], [2.315, 3.788, 10.24], [7.728, 5.546, 4.177], [9.715, 5.577, 0.435], [2.125, 2.072, 2.074], [1.708, 5.335, 4.176], [4.136, 1.801, 10.69], [9.034, 1.026, 1.945], [3.079, 10.979, 8.163], [4.201, 8.654, 7.592], [2.195, 0.325, 5.542], [1.187, 6.284, 10.434], [1.959, 2.942, 4.761], [9.633, 7.162, 9.268], [10.005, 7.444, 2.444], [9.406, 1.29, 10.397], [10.38, 5.747, 5.622], [4.318, 10.048, 10.685], [5.123, 2.646, 8.01], [5.812, 0.069, 7.088], [6.584, 9.017, 8.801], [6.537, 4.436, 5.987], [10.682, 3.303, 6.326], [7.418, 0.104, 4.936], [4.56, 5.683, 7.55], [8.164, 2.724, 6.997], [3.927, 10.484, 2.283], [8.928, 9.202, 0.55], [10.118, 0.423, 5.588], [6.478, 10.02, 1.968], [10.997, 1.675, 3.665], [10.508, 4.085, 9.36], [4.501, 4.868, 2.105], [4.341, 10.102, 4.876], [5.066, 2.263, 5.116], [8.785, 5.316, 7.504], [7.423, 7.002, 1.81], [1.412, 0.915, 10.34], [5.016, 4.178, 10.708], [2.577, 3.74, 7.291], [1.015, 9.292, 7.336], [4.514, 4.96, 4.617], [4.752, 2.115, 2.284], [4.5, 7.612, 1.944], [1.01, 9.923, 1.901], [6.643, 7.274, 6.725], [4.306, 7.425, 4.461], [10.074, 4.352, 3.528], [10.674, 3.097, 1.232], [8.462, 0.142, 7.779], [9.23, 8.746, 6.437], [6.238, 0.525, 9.821], [0.498, 1.065, 7.737], [7.955, 2.587, 4.409], [6.894, 6.212, 9.728]], "Y": [[6.107, 3.555, 3.41], [10.409, 7.111, 7.253], [7.128, 9.404, 6.341], [5.702, 6.138, 0.626], [10.644, 7.824, 0.0], [2.757, 5.727, 9.004], [3.481, 1.087, 3.867], [2.94, 8.851, 0.936], [0.309, 0.892, 1.228], [8.23, 10.421, 9.89], [2.685, 2.097, 8.871], [9.687, 2.295, 8.435]], "Zr": [[8.917, 5.622, 2.429], [8.181, 8.837, 2.332], [4.541, 3.953, 6.473], [6.08, 6.396, 5.096], [1.337, 10.296, 9.184], [6.747, 1.591, 6.166]]}}, "run_times": ["melt and quench on the learned potential PET-MAD-S 1.6 (with VASP's single points, to correct its pressure), 6 runs (97 to 102 atoms): 7,864 to 12,808 s each on 4 vCPUs (AMD EPYC).", "r²SCAN+rVV10 relaxation in VASP, 6 runs (97 to 102 atoms): 257 to 822 s each on 16 vCPUs (AMD EPYC, Intel Xeon).", "r²SCAN response to a field in VASP, 4 runs (97 to 102 atoms): 1,072 to 2,426 s each on 16 vCPUs (AMD EPYC, Intel Xeon).", "r²SCAN+rVV10 force constants in VASP, 4 runs (97 to 102 atoms): 681 to 901 s each on 16 vCPUs (AMD EPYC, Intel Xeon).", "r²SCAN+rVV10 elastic constants in VASP, 6 runs (97 to 102 atoms): 745 to 1,968 s each on 16 vCPUs (AMD EPYC, Intel Xeon).", "HSE06 levels in VASP, 4 runs (97 to 102 atoms): 352 to 438 s each on 16 vCPUs (AMD EPYC, Intel Xeon).", "r²SCAN optical spectrum in VASP, 4 runs (97 to 102 atoms): 751 to 1,193 s each on 16 vCPUs (AMD EPYC, Intel Xeon)."]}